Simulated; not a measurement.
{"formula": "Zr3Mn8Si", "space_group": "Cm", "property": "orbital make-up of the electronic states", "method": {"name": "r²SCAN, with Löwdin's projections of the states", "program": "our DFT code", "known_error": "In our tests on 61 crystals, our DFT code and VASP agreed within 0.05 eV on a centre and 1 point on a share nine times in ten, but another choice of orbitals often changes a share by 10 to 60% of itself, and typically moves a centre by 0.1 eV, or by 0.3 for an early metal's d and 0.7 for a metal's p."}, "notes": ["Our DFT code projects the states on free atoms' orbitals, made orthogonal by Löwdin's method, and our own script averages over energy, so counts and shares are approximate.", "A shell's centre is the mean energy of the middle 80% of its filled states, over all its element's atoms, and its marks are the means around their 10% and 90% points. Its count includes its share of the bonds, so a formally empty shell has one too.", "Energies are from the Fermi level, and states are counted down to −12 eV, or −17 for Zr 4d and Si 3p. A shell may have gaps between its marks, so its centre is a mean and needn't be a level. Weight in a distant band can pull a mark far out, and the centre too.", "Densities of states are of both spins, and are converged to about 5%, except beside narrow peaks and in dips. Those at the Fermi level are averaged over about 0.1 eV, so beside a steep edge they take in its tail.", "The rest of the states lies in shells that aren't named, such as most elements' outer s, or in no orbital, as between the atoms. Most metals' empty p shells aren't projected on, so their neighbours' counts and shares take in part of that weight.", "The remaining notes are on the crystal's structure and ground state.", "A non-collinear magnetic order, of which none was calculated, may be lower.", "r²SCAN can give a metal moments that are too large, or that the real one lacks, and can choose the wrong order.", "r²SCAN's large moments on Mn made several metals' volumes over 5% too large in our tests."], "values": {"filled_shells": {"Zr 4d": {"electrons_per_atom": 3.3, "centre_eV": -1.97, "lower_mark_eV": -4.4, "upper_mark_eV": -0.4}, "Mn 3d": {"electrons_per_atom": 5.7, "centre_eV": -2.85, "lower_mark_eV": -4.1, "upper_mark_eV": -0.9}, "Si 3p": {"electrons_per_atom": 3.2, "centre_eV": -3.56, "lower_mark_eV": -5.7, "upper_mark_eV": -1.1}}, "states_at_the_fermi_level_per_eV_per_atom": 0.54, "mean_states_per_eV_per_atom_in_ranges_from_the_fermi_level": {"−1.5 to 0 eV": 0.88, "−0.3 to 0 eV": 0.63, "0 to 0.3 eV": 0.68, "0 to 1.5 eV": 1.05}, "shares_at_the_fermi_level_percent": {"Mn 3d": 54, "Zr 4d": 25, "Si 3p": 2, "the rest": 19}, "states_at_the_fermi_level_per_eV_per_atom_of_its_element": {"Zr 4d": 0.54, "Mn 3d": 0.44, "Si 3p": 0.13}}, "structure": {"cell": {"a": 8.808, "b": 5.219, "c": 8.109, "beta": 90.58}, "sites": [["Zr", "2a", 0, 0, 0], ["Zr", "2a", 0.0011, 0, 0.634], ["Zr", "2a", 0.3201, 0, 0.1569], ["Mn", "2a", 0.4856, 0, 0.8162], ["Mn", "2a", 0.6578, 0, 0.0685], ["Mn", "2a", 0.6614, 0, 0.5711], ["Mn", "2a", 0.833, 0, 0.3213], ["Mn", "4b", 0.0777, 0.2436, 0.3297], ["Mn", "4b", 0.2456, 0.2459, 0.819], ["Si", "2a", 0.3142, 0, 0.5162]], "relaxed_in": "r²SCAN", "starting_structure": "a calculated one from the Materials Project"}, "ground_state": {"method": "r²SCAN", "program": "our DFT code", "energy_above_hull_meV_per_atom": 166, "magnetic_order": "antiferromagnetic"}, "notes_on_the_results": {"notes": ["Within 1.5 eV of the Fermi level the density of states, per eV and atom and averaged over about 0.1 eV, is highest (1.40) at the upper end of that range. Within 1.5 eV of the Fermi level it is lowest (0.51) at −0.05 eV.", "The remaining notes are on the crystal's structure and ground state.", "The crystal's relaxation began in space group P3m1 with 12 atoms in the primitive cell, and didn't keep that symmetry."]}, "run_times": {"this_property": ["Our DFT code, r²SCAN single point with density of states (24 atoms, 140 k-points, 832-point k-mesh for the density of states, spin-polarised): 28 min on 16 vCPUs (Intel Xeon)."]}}